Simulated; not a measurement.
{"material": "amorphous Al₅₃Sr₃₇P₁₀ oxide", "family": "silicate glasses and oxynitrides", "design": {"base": "Al", "second": "Sr", "second_percent": 37, "third": "P", "third_percent": 10, "fourth": null, "fourth_percent": 0, "nitrogen": 0}, "nominal_atomic_percent": {"Al": 21.95, "O": 58.59, "P": 4.14, "Sr": 15.32}, "method": "One cell of this glass, which learned potentials quenched from the melt and DFT then relaxed. One cell's values scatter about the glass's. Springs kept the hot anions from pairing. So fast a quench leaves more disorder than a real glass has, and the composition may really crystallise or unmix. VASP then calculated the cells in r²SCAN+rVV10 at one k-point, without spin. A cell counts as relaxed if no force is over 0.15 eV/Å. A learned potential proposes how the ions follow a strain or a field, and directions in which it slides are pinned. That can leave one cell's modulus a fifth too high. The moduli are Voigt's averages, an upper bound. Neighbours are counted within 1.32 times the cation's usual distance to its three nearest anions, and their means are over the cations. The mean bond length averages each kind of bond's median. The formation energy is from the elements' crystals and molecules, whose runs had their own cutoff and k-meshes, with no correction. The electrons' responses are plain r²SCAN's. The spectrum is of independent electrons on a finer mesh, with the empty bands raised by HSE06's shift. Tauc's line is fitted where α is 30,000 to 200,000 per cm, and no gap is given where it ends well below the cells' lowest transitions. The index is at 633 nm, from ε∞ in a finite field, with that spectrum's dispersion.", "check_against_measurements": {"summary": "Against measurements on dense films and bulk glasses of oxides and oxynitrides, this method's mean error, and its root-mean-square error in a change, were: density 1% low and 5% (45 cases); Young's modulus 18% low and 21% (29 cases); index 1% high and 3% (34 cases); dielectric constant κ 3% low and 37% (76 cases); Tauc gap 13% low and 23% (31 cases, and 1 with no value). Over amorphous materials of all sorts, they were 1% high and 2% for 50 bond lengths, and 1% high and 13% for 53 coordination numbers. No formation energy or thermal conductivity was compared.", "properties": {"density": {"bar": "met", "least_change_taken_as_resolved": "12%"}, "Young's modulus": {"bar": "missed, with an error in a change of 21% (23% among films), against a bar of 11% and 64% for predicting no change", "least_change_taken_as_resolved": "26%"}, "refractive index": {"bar": "missed, with an error in a change of 4.1% among films, against a bar of 3.5% and 19% for predicting no change", "least_change_taken_as_resolved": "7%"}, "dielectric constant κ": {"bar": "missed, with an error in a change of 37% (45% among films), against a bar of 15% and 90% for predicting no change", "least_change_taken_as_resolved": "57%"}, "Tauc gap": {"bar": "missed, with an error in a change of 23%, against a bar of 9% and 39% for predicting no change", "least_change_taken_as_resolved": "26%"}, "mean bond length": {"bar": "missed, with an error in a change of 2.7% among films, against a bar of 2% and 22% for predicting no change", "least_change_taken_as_resolved": "4%"}, "mean coordination number": {"bar": "missed, with an error in a change of 13% (15% among films), against a bar of 10% and 69% for predicting no change", "least_change_taken_as_resolved": "17%"}}}, "atoms_in_the_cell": {"Al": 22, "O": 58, "P": 4, "Sr": 15}, "density_g_per_cm3": 3.453, "youngs_modulus_gpa": 83.217, "mean_coordination": 5.122, "mean_bond_length_angstrom": 2.175, "formation_energy_ev_per_atom": -3.239, "static_dielectric_constant": 8.094, "refractive_index": 1.638, "tauc_gap_ev": 5.684, "bulk_modulus_gpa": 65.449, "shear_modulus_gpa": 32.303, "electronic_dielectric_constant": 2.639, "hse06_gap_between_levels_at_gamma_ev": 5.277, "failures": [], "structure_from_the_learned_potential": {"cubic_cell_side_angstrom": 11.256, "positions_angstrom": {"Al": [[7.555, 8.2, 2.722], [2.925, 5.6, 8.267], [2.312, 8.655, 8.469], [1.486, 1.274, 5.776], [9.846, 5.195, 0.178], [7.672, 7.474, 10.811], [0.595, 3.26, 9.378], [2.308, 1.723, 0.393], [9.21, 2.799, 1.816], [6.068, 4.217, 6.931], [2.277, 2.979, 3.359], [4.109, 10.492, 6.771], [5.852, 5.081, 9.63], [8.797, 3.358, 4.253], [6.821, 1.217, 6.615], [9.874, 1.895, 6.867], [3.245, 3.912, 5.913], [7.158, 5.964, 4.696], [9.802, 7.473, 4.608], [3.323, 10.292, 11.109], [11.205, 5.084, 3.038], [5.869, 10.558, 4.294]], "O": [[4.979, 10.398, 10.543], [2.29, 7.044, 9.091], [9.276, 8.179, 3.114], [3.198, 7.974, 3.26], [5.938, 2.323, 1.189], [7.021, 4.517, 8.451], [7.001, 0.32, 5.151], [0.974, 9.061, 7.371], [7.478, 4.455, 3.876], [4.599, 9.816, 5.224], [2.274, 2.985, 1.579], [2.436, 0.083, 0.937], [9.804, 9.268, 7.92], [9.252, 6.716, 10.754], [1.401, 1.882, 10.138], [1.994, 4.272, 8.983], [9.589, 3.235, 5.784], [5.022, 0.225, 3.088], [11.001, 5.697, 1.405], [7.039, 9.684, 3.394], [8.577, 4.026, 0.692], [10.692, 10.628, 10.977], [2.733, 5.564, 6.474], [3.835, 8.951, 7.625], [10.05, 3.76, 3.03], [1.897, 2.869, 6.408], [9.327, 10.69, 1.777], [10.734, 7.015, 7.212], [8.355, 1.16, 7.537], [3.951, 1.839, 10.89], [6.53, 6.919, 3.361], [5.117, 3.98, 10.806], [6.695, 2.848, 6.058], [3.765, 3.484, 4.274], [7.174, 8.304, 9.362], [3.745, 8.943, 1.031], [1.661, 7.607, 1.277], [10.093, 1.641, 0.789], [10.682, 2.484, 8.315], [10.897, 6.226, 4.289], [4.44, 3.639, 7.172], [8.354, 1.973, 3.156], [3.88, 6.456, 1.274], [5.412, 0.352, 7.373], [11.053, 0.787, 6.157], [6.026, 5.72, 6.005], [1.82, 1.376, 4.045], [1.315, 4.35, 3.794], [6.489, 6.18, 10.817], [10.519, 8.856, 5.525], [7.453, 8.406, 0.99], [2.277, 9.833, 9.765], [4.582, 5.85, 8.785], [8.436, 6.846, 5.481], [8.366, 0.351, 10.878], [6.218, 1.913, 9.927], [2.626, 0.224, 6.707], [10.812, 4.286, 10.317]], "P": [[5.35, 2.455, 11.05], [10.803, 8.535, 7.043], [3.109, 7.702, 1.762], [9.644, 0.168, 0.481]], "Sr": [[4.2, 7.351, 5.439], [10.59, 8.333, 1.037], [4.772, 7.946, 10.017], [3.504, 1.92, 8.418], [1.905, 5.276, 0.191], [0.308, 4.847, 6.153], [5.862, 2.361, 3.753], [8.561, 2.741, 9.694], [0.336, 11.153, 8.795], [2.861, 10.587, 3.219], [8.333, 6.805, 7.879], [6.97, 10.659, 9.091], [9.178, 10.892, 4.198], [6.462, 10.85, 1.224], [6.111, 5.144, 1.685]]}}, "structure_relaxed_by_dft": {"cubic_cell_side_angstrom": 11.248, "positions_angstrom": {"Al": [[7.545, 8.201, 2.705], [2.922, 5.594, 8.266], [2.309, 8.651, 8.464], [1.485, 1.268, 5.766], [9.836, 5.19, 0.172], [7.665, 7.469, 10.798], [0.597, 3.251, 9.373], [2.304, 1.726, 0.403], [9.206, 2.797, 1.822], [6.067, 4.208, 6.917], [2.277, 2.986, 3.355], [4.107, 10.482, 6.768], [5.85, 5.077, 9.619], [8.788, 3.355, 4.258], [6.819, 1.214, 6.617], [9.872, 1.885, 6.862], [3.249, 3.9, 5.915], [7.143, 5.967, 4.684], [9.785, 7.474, 4.601], [3.314, 10.291, 11.103], [11.196, 5.087, 3.036], [5.865, 10.548, 4.294]], "O": [[4.972, 10.402, 10.534], [2.291, 7.038, 9.088], [9.263, 8.176, 3.103], [3.217, 7.967, 3.254], [5.938, 2.324, 1.182], [7.02, 4.51, 8.438], [6.996, 0.309, 5.157], [0.978, 9.042, 7.358], [7.472, 4.454, 3.875], [4.598, 9.804, 5.222], [2.276, 3.002, 1.574], [2.438, 0.086, 0.947], [9.81, 9.262, 7.929], [9.243, 6.71, 10.744], [1.403, 1.875, 10.137], [1.997, 4.264, 8.983], [9.59, 3.231, 5.786], [5.018, 0.23, 3.091], [10.996, 5.69, 1.397], [7.031, 9.68, 3.387], [8.574, 4.02, 0.694], [10.674, 10.63, 10.959], [2.736, 5.55, 6.476], [3.834, 8.945, 7.625], [10.039, 3.764, 3.035], [1.895, 2.86, 6.405], [9.33, 10.681, 1.779], [10.722, 7.009, 7.216], [8.354, 1.153, 7.537], [3.946, 1.841, 10.899], [6.527, 6.913, 3.338], [5.116, 3.976, 10.792], [6.713, 2.844, 6.049], [3.765, 3.48, 4.274], [7.166, 8.291, 9.343], [3.744, 8.943, 1.027], [1.662, 7.613, 1.288], [10.095, 1.64, 0.799], [10.679, 2.454, 8.319], [10.878, 6.224, 4.288], [4.448, 3.611, 7.165], [8.351, 1.966, 3.161], [3.877, 6.459, 1.258], [5.406, 0.351, 7.369], [11.046, 0.778, 6.146], [6.007, 5.706, 5.986], [1.819, 1.379, 4.033], [1.313, 4.353, 3.792], [6.487, 6.172, 10.808], [10.502, 8.846, 5.529], [7.438, 8.413, 0.974], [2.269, 9.829, 9.76], [4.58, 5.84, 8.776], [8.409, 6.864, 5.474], [8.354, 0.364, 10.886], [6.205, 1.909, 9.917], [2.627, 0.221, 6.698], [10.791, 4.281, 10.292]], "P": [[5.343, 2.455, 11.039], [10.795, 8.526, 7.042], [3.113, 7.704, 1.758], [9.637, 0.173, 0.486]], "Sr": [[4.176, 7.342, 5.44], [10.58, 8.329, 1.024], [4.768, 7.941, 10.015], [3.511, 1.899, 8.422], [1.902, 5.289, 0.174], [0.313, 4.851, 6.143], [5.858, 2.357, 3.754], [8.555, 2.735, 9.689], [0.323, 11.148, 8.78], [2.868, 10.581, 3.227], [8.334, 6.785, 7.881], [6.967, 10.649, 9.09], [9.163, 10.888, 4.197], [6.449, 10.853, 1.226], [6.093, 5.136, 1.679]]}}, "run_times": ["melt and quench on the learned potential PET-MAD-S 1.6 (with VASP's single points, to correct its pressure), 6 runs (99 to 101 atoms): 6,734 to 7,414 s each on 4 vCPUs (AMD EPYC).", "r²SCAN+rVV10 relaxation in VASP, 6 runs (99 to 101 atoms): 300 to 1,553 s each on 16 vCPUs (AMD EPYC, Intel Xeon).", "r²SCAN response to a field in VASP, 4 runs (99 to 101 atoms): 1,375 to 2,924 s each on 16 vCPUs (AMD EPYC).", "r²SCAN+rVV10 force constants in VASP, 4 runs (99 to 101 atoms): 427 to 666 s each on 16 vCPUs (AMD EPYC, Intel Xeon).", "r²SCAN+rVV10 elastic constants in VASP, 6 runs (99 to 101 atoms): 693 to 1,138 s each on 16 vCPUs (AMD EPYC, Intel Xeon).", "HSE06 levels in VASP, 4 runs (99 to 101 atoms): 210 to 319 s each on 16 vCPUs (AMD EPYC, Intel Xeon).", "r²SCAN optical spectrum in VASP, 4 runs (99 to 101 atoms): 610 to 845 s each on 16 vCPUs (AMD EPYC, Intel Xeon)."]}